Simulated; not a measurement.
{"formula": "CaV2O6", "space_group": "C2/m", "property": "relaxed structure and ground state", "method": {"name": "rVV10", "program": "VASP 6.6.1", "in_general": "The crystal is relaxed with density functional theory in VASP, a plane-wave PAW code, using rVV10, a nonlocal van der Waals functional, with spin. DFT starts from a learned potential's guess (PET-MAD or PET-OMat) where that lies near the starting structure, and from the starting structure too where the guess goes far. A few collinear magnetic orders are tried wherever a moment survives, and the relaxation keeps the starting symmetry unless such an order lowers it. All this is at 0 K, for perfectly ordered crystals, without zero-point energy, spin–orbit coupling or a Hubbard U. VASP gives the energies, forces and stresses, and our own optimiser moves the atoms and the cell, with the stress corrected for the finite cutoff."}, "structure": {"cell": {"a": 9.828, "b": 3.663, "c": 7.2, "beta": 105.4}, "sites": [["Ca", "2a", 0, 0, 0], ["V", "4i", 0.2236, 0, 0.6667], ["O", "4i", 0.0688, 0, 0.7157], ["O", "4i", 0.2621, 0, 0.4032], ["O", "4i", 0.3509, 0, 0.879]], "relaxed_in": "rVV10", "starting_structure": "a calculated one from the Materials Project", "before_relaxation": {"space_group": "C2/m", "cell": {"a": 10.053, "b": 3.643, "c": 7.138, "beta": 104.05}, "sites": [["Ca", "2a", 0, 0, 0], ["V", "4i", 0.2327, 0, 0.6695], ["O", "4i", 0.0832, 0, 0.723], ["O", "4i", 0.2498, 0, 0.3978], ["O", "4i", 0.3567, 0, 0.8769]]}}, "values": {"volume_Å3_per_atom": 13.88, "density_g_per_cm3": 3.16, "formation_energy_eV_per_atom": -2.778, "band_gap_eV": 2.63, "least_direct_gap_eV": 2.65, "magnetic_order": "none"}, "notes_on_the_results": {"notes": ["Relaxed CaV₂O₆: space group C2/m, 9 atoms in the primitive cell, 13.88 Å³ per atom, 3.16 g/cm³", "Neighbours: Ca has 6 O (2 at 2.32 and 4 at 2.36 Å) [CaO₆ octahedron, angles 78 to 102°]. V has 5 O (2 at 1.65 to 1.70 and 3 at 1.91 to 2.03 Å, the nearest two 108° apart). O1 has 1 V at 1.65 Å and 1 Ca at 2.32 Å. O2 has 3 V (2 at 1.91 and 1 at 2.03 Å). O3 has 1 V at 1.70 Å and 2 Ca at 2.36 Å. The shortest V–V distance is 3.17 Å, Ca–V 3.61 Å and Ca–Ca 3.66 Å.", "DFT ends in this structure both from the starting structure and from a learned potential's guess.", "Formation energy: −2.778 eV per atom, from fcc Ca (space group Fm-3m), bcc V (space group Im-3m) and O₂ molecules.", "Magnetism: no moments survive from a start with parallel spins.", "Band gap (rVV10): 2.63 eV, indirect, from the zone-boundary point k = (1, 0, 0) to the zone-boundary point k = (0.5, 0.5, 0). The least direct gap is 2.65 eV, at the zone-boundary point k = (1, 0, 0). Here k is in the reciprocal axes of the conventional cell."]}, "run_times": {"this_calculation": ["VASP, rVV10 single point, 3 runs (9 atoms): from 57 s (45 k-points, spin-polarised, light settings) to 1.9 min (192 k-points) on 16 vCPUs (AMD EPYC), summing to 3.9 min.", "The learned potential PET-OMat, finite-difference Hessian to precondition DFT's relaxation, 3 runs (9 atoms): 9 s each on 4 vCPUs, summing to 27 s.", "VASP, rVV10 relaxation, 3 runs (9 atoms): from 2.1 min (50 k-points, 3 steps) to 6.9 min (36 k-points, 13 steps) on 16 vCPUs (AMD EPYC), summing to 11 min.", "VASP, rVV10 single point with band energies (9 atoms, 100 k-points, bands at 167 k-points): 2.4 min on 16 vCPUs (AMD EPYC).", "Together these used 4.8 vCPU-hours."]}}